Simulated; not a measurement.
{"formula": "La3Ru4Sn13", "space_group": "Pm-3n", "property": "surface energy and work function", "of": {"face": "(1 1 0)", "terminations": ["Sn, with LaRu2 at 0.32 Å beneath it as cut", "2 Sn, with La at 0.34 Å beneath it as cut"]}, "method": {"name": "r²SCAN on a slab", "program": "dft", "known_error": "In our r²SCAN tests, work functions were 0.2 eV too low on average and up to 0.7 (37 faces of 16 crystals), and five elements' mean surface energies within 21% of measurement; compounds' are untested."}, "notes": ["The surface stress is rough: in our test on one face of a metal, it went from 0.8 to 1.9 N/m with the mesh and the thickness.", "The cut breaks 13.2 La–Sn (3.43 to 3.50 Å), 8.8 Sn–Sn (3.04 to 3.37 Å), 5.9 Ru–Sn (2.67 Å) and 4.4 La–Ru (3.48 Å) bonds per nm², for the two new faces together.", "The slab's two sides differ, so its energy and stress are their means, and any pair of numbers is in the order of the terminations.", "The slab is bare and stoichiometric. A learned potential (PET-OMat) chose its cut and starting positions, from which r²SCAN relaxed it, with its middle held. A reconstruction may have been missed, and no other thickness was tried.", "The values leave out spin–orbit coupling."], "values": {"mean_surface_energy_J_per_m2": 1.02, "work_function_eV": [3.97, 3.73], "mean_tensile_surface_stress_averaged_over_directions_N_per_m": 0.6, "outer_atoms_move_out_from_slab_middle_A": [{"Sn": 0.11}, {"Sn": -0.21}]}, "structure": {"cell": {"a": 9.832}, "sites": [["La", "6c", 0.25, 0, 0.5], ["Ru", "8e", 0.25, 0.25, 0.25], ["Sn", "2a", 0, 0, 0], ["Sn", "24k", 0, 0.1546, 0.2987]], "relaxed_in": "r²SCAN", "starting_structure": "a calculated one from the Materials Project", "slab": {"atoms": 80, "thickness_A": 13.9, "surface_cell": {"a": 9.83, "b": 13.9, "gamma": 90.0}}}, "ground_state": {"method": "r²SCAN", "program": "dft", "energy_above_hull_meV_per_atom": 0, "magnetic_order": "none"}, "notes_on_the_results": {"notes": ["Another cut of this face gives 0.95 J/m²."]}, "run_times": {"this_property": ["The learned potential PET-OMat, first guess at the structure, which DFT may not use (40 atoms): 12 s on 4 vCPUs (AMD EPYC).", "The learned potential PET-OMat, screening and relaxations of candidate slabs, 4 runs: from 77 s (at most 112 atoms, 1 face) to 2.6 min (at most 112 atoms, 3 faces) on 16 vCPUs (AMD EPYC), summing to 8.2 min.", "r²SCAN relaxation in a fixed cell, 6 runs (80 atoms, cell with vacuum): from 3.0 min (16 k-points, 8 steps) to 9.4 min (16 k-points, 9 steps) on 16 vCPUs, summing to 29 min.", "r²SCAN single point, 9 runs: from 77 s (80 atoms, 16 k-points, cell with vacuum) to 6.1 min (80 atoms, 36 k-points, cell with vacuum) on 16 vCPUs, summing to 31 min.", "Together these used 18 vCPU-hours.", "These runs were for 6 cuts of its faces together."]}}